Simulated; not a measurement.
{"formula": "Ag4Zn7Ga", "space_group": "P-3m1", "property": "relaxed structure and formation energy", "method": {"name": "r²SCAN", "program": "dft", "known_error": "On alloys and other crystals with few anions or none in our tests, it missed measured formation enthalpies by 0.05 eV per atom and volumes by 1.5% on average. Its competing phases and elements may have used any of our builds. Put on one zero, their energies agreed within 0.13 meV per atom in nine of ten, but about one magnetic run in fifty ended in another state."}, "notes": ["A learned potential took the relaxation's first steps, and DFT finished it. No distortion of lower symmetry was looked for, except any that an order of spins or orbitals brings, so the crystal may be unstable against one.", "The hull is built from a list of measured and predicted phases of these elements, in the same method. Most of those were relaxed by a learned potential and then loosely by DFT, which in a few left the potential's cell as it was.", "In our tests the cohesive energies of 22 transition metals missed by 0.4 eV per atom on average, and a compound carries its elements' errors in proportion.", "The states at the Fermi level are averaged over about 0.1 eV.", "A label such as Ag1 counts that element's sites, in the structure's order.", "The formation energy is relative to fcc Ag, hcp Zn and α-Ga.", "Our list of phases has no other structure of this formula, so none was compared."], "values": {"formation_energy_eV_per_atom": 0.01, "energy_above_hull_meV_per_atom": 55, "cohesive_energy_eV_per_atom": 2.04, "band_gap_eV": 0.0, "states_at_fermi_level_per_eV_per_atom": 0.27, "unenhanced_sommerfeld_coefficient_mJ_per_K2_per_mol_of_atoms": 0.65, "density_g_per_cm3": 8.55, "volume_Å3_per_atom": 15.52, "magnetic_order": "none", "dimensions_of_bonding": 3, "is_polar": false, "nearest_neighbours_Å": {"Zn–Zn": 2.67, "Ag–Zn": 2.76, "Zn–Ga": 2.76}, "neighbours": {"Ag1 and Ag2": "6 Zn at 2.76 to 2.78 Å and 6 Ag at 2.85 Å [cuboctahedron]", "Zn1": "6 Ag at 2.77 Å and 6 Zn at 2.85 Å [cuboctahedron]", "Zn2 and Zn4": "9 Zn at 2.67 to 2.85 Å and 3 Ag at 2.77 to 2.78 Å [cuboctahedron]", "Zn3": "3 Ag at 2.76 Å, 3 Ga at 2.76 Å and 6 Zn at 2.85 Å [cuboctahedron]", "Ga": "6 Zn at 2.76 Å and 6 Ga at 2.85 Å [cuboctahedron]"}, "lowest_mixture_of_other_formulas": [{"formula": "AgZn2", "space_group": "Fd-3m", "share_of_atoms": 0.7, "formation_energy_eV_per_atom": -0.048, "structure_is_by_analogy": true}, {"formula": "Ag6Zn7", "space_group": "R-3m", "share_of_atoms": 0.217, "formation_energy_eV_per_atom": -0.052, "structure_is_from": "Alexandria"}, {"formula": "Ga", "share_of_atoms": 0.083}], "energy_above_that_mixture_meV_per_atom": 55}, "structure": {"cell": {"a": 2.851, "c": 26.447}, "sites": [["Ag", "2d", "1/3", "2/3", 0.0843], ["Ag", "2d", "1/3", "2/3", 0.3326], ["Zn", "1a", 0, 0, 0], ["Zn", "2c", 0, 0, 0.2485], ["Zn", "2d", "1/3", "2/3", 0.5837], ["Zn", "2d", "1/3", "2/3", 0.8312], ["Ga", "1b", 0, 0, 0.5]], "relaxed_in": "r²SCAN", "before_relaxation": {"source": "a calculated one from the Alexandria database", "space_group": "P-3m1", "cell": {"a": 2.898, "c": 26.756}, "sites": [["Ag", "2d", "1/3", "2/3", 0.0839], ["Ag", "2d", "1/3", "2/3", 0.3345], ["Zn", "1a", 0, 0, 0], ["Zn", "2c", 0, 0, 0.25], ["Zn", "2d", "1/3", "2/3", 0.5822], ["Zn", "2d", "1/3", "2/3", 0.8317], ["Ga", "1b", 0, 0, 0.5]]}}, "notes_on_the_results": {"notes": ["No lower state came from starting with parallel spins."]}, "run_times": {"relaxation_and_ground_state": ["The learned potential PET-MAD, first guess at the structure, which DFT may not use (12 atoms): 9 s on 4 vCPUs (Intel Xeon).", "r²SCAN single point, 5 runs (12 atoms): from 12 s (64 k-points, spin-polarised) to 21 s (578 k-points) on 4 vCPUs (AMD EPYC), summing to 85 s.", "r²SCAN relaxation, 2 runs (12 atoms): 9 s (225 k-points, 4 steps) and 17 s (578 k-points, 5 steps) on 16 vCPUs (AMD EPYC).", "r²SCAN single point with band energies (12 atoms, 392 k-points, bands at 122 k-points): 16 s on 16 vCPUs (AMD EPYC).", "Together these used 17 vCPU-minutes."]}}